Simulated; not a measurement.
{"formula": "Rh6Zn5Al", "space_group": "Cmmm", "property": "Bader charges", "method": {"name": "r²SCAN, with Bader's analysis of the density", "program": "our DFT code", "known_error": "In our tests on over 100 crystals, our DFT code's and VASP's mean charges of an element differed by 0.01 e in the median, and by about 0.3 e at most, in perchlorates, where our DFT code's match a calculation with all the electrons."}, "notes": ["Sites are numbered by element in the order of the structure's list, and are given only where an element's atoms differ by 0.05 e or more.", "A Bader charge is not an oxidation state: in a salt it's usually smaller, and in an alloy it also counts how the atoms share the space.", "Our own script averages the atoms' charges, and gives any maximum of the density on a bond between two like atoms of a non-metal or metalloid to those atoms.", "Electrons between the atoms, as in an electride, count as an atom's unless the density has a maximum there."], "structure": {"cell": {"a": 4.215, "b": 12.647, "c": 5.972}, "sites": [["Rh", "4k", 0, 0, 0.2535], ["Rh", "8n", 0, 0.335, 0.2513], ["Zn", "2b", 0.5, 0, 0], ["Zn", "4i", 0, 0.1668, 0], ["Zn", "4j", 0, 0.1683, 0.5], ["Al", "2c", 0.5, 0, 0.5]], "relaxed_in": "r²SCAN", "starting_structure": "a calculated one from the Alexandria database"}, "values": {"mean_charges_e": {"Rh": -0.73, "Zn": 0.46, "Al": 2.03}, "charges_of_unlike_sites_e": {"Rh1": -0.83, "Rh2": -0.67}, "mean_basin_volumes_Å3": {"Rh": 17.0, "Zn": 10.4, "Al": 5.3}}, "ground_state": {"method": "r²SCAN", "program": "our DFT code", "energy_above_hull_meV_per_atom": 0, "magnetic_order": "none"}, "run_times": {"this_property": ["Our DFT code, r²SCAN single point with Bader charges (12 atoms, 540 k-points): 40 s on 4 vCPUs (AMD EPYC)."]}}